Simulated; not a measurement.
{"material": "amorphous Ge₃₅Sb₈Se₅₇", "family": "infrared chalcogenide glasses", "design": {"base": "Se", "second": "Ge", "second_percent": 35, "third": "Sb", "third_percent": 8, "fourth": null, "fourth_percent": 0}, "nominal_atomic_percent": {"Ge": 35.0, "Sb": 8.0, "Se": 57.0}, "method": "One cell of this glass, which learned potentials quenched from the melt and DFT then relaxed. One cell's values scatter about the glass's. The melts were cooled under a load, which was chosen to bring six trial glasses near their measured densities. So fast a quench leaves more disorder than a real glass has, and the composition may really crystallise or unmix. VASP then calculated the cells in r²SCAN+rVV10 at one k-point, without spin. A cell counts as relaxed if no force is over 0.15 eV/Å. A learned potential proposes how the ions follow a strain or a field, and directions in which it slides are pinned. That can leave one cell's modulus a fifth too high. The moduli are Voigt's averages, an upper bound. Neighbours are counted within 0.4 Å of the sum of their covalent radii but not across four-membered rings, and their means are over the atoms. The mean bond length averages each kind of bond's median. The formation energy is from the elements' crystals and molecules, whose runs had their own cutoff and k-meshes, with no correction. The electrons' responses are plain r²SCAN's. The spectrum is of independent electrons on a finer mesh, with the empty bands raised by HSE06's shift. Tauc's line is fitted where α is 100,000 to 400,000 per cm. The index is at 1550 nm, from that spectrum alone. The index leaves out the defects' absorption, below the Tauc gap or under 0.25 eV in r²SCAN. A nearly gapless cell's index can be a fifth from the others'.", "check_against_measurements": {"summary": "Against measurements on chalcogenide films and glasses, this method's mean error, and its root-mean-square error in a change, were: density 3% low and 4% (32 cases, and 1 with no value); Young's modulus 14% low and 20% (32 cases); index 7% high and 11% (18 cases); dielectric constant κ 4% high and 24% (8 cases, and 2 with no value); Tauc gap 22% low and 29% (27 cases). Over amorphous materials of all sorts, they were 1% high and 2% for 50 bond lengths, and 1% high and 13% for 53 coordination numbers. Between like materials the Tauc gap did no better than predicting no change. There were too few cases to judge dielectric constant κ. No formation energy or thermal conductivity was compared.", "properties": {"density": {"bar": "met", "least_change_taken_as_resolved": "10%"}, "Young's modulus": {"bar": "missed, with an error in a change of 20%, against a bar of 13% and 44% for predicting no change", "least_change_taken_as_resolved": "22%"}, "refractive index": {"bar": "missed, with an error in a change of 11%, against a bar of 3.5% and 22% for predicting no change", "least_change_taken_as_resolved": "13%"}, "mean bond length": {"bar": "missed, with an error in a change of 2.7% among films, against a bar of 2% and 22% for predicting no change", "least_change_taken_as_resolved": "4%"}, "mean coordination number": {"bar": "missed, with an error in a change of 13% (15% among films), against a bar of 10% and 69% for predicting no change", "least_change_taken_as_resolved": "17%"}}, "failed": {"Tauc gap, between like materials": "an error in a change of 29%, against a bar of 9% and 24% for predicting no change"}}, "atoms_in_the_cell": {"Ge": 35, "Sb": 8, "Se": 57}, "density_g_per_cm3": 4.722, "youngs_modulus_gpa": 19.713, "mean_coordination": 2.76, "mean_bond_length_angstrom": 2.504, "formation_energy_ev_per_atom": -0.162, "bulk_modulus_gpa": 16.49, "shear_modulus_gpa": 7.578, "failures": [], "structure_from_the_learned_potential": {"cubic_cell_side_angstrom": 14.012, "positions_angstrom": {"Ge": [[1.944, 1.592, 8.501], [8.883, 10.649, 3.168], [13.976, 1.319, 3.818], [5.988, 6.86, 10.672], [4.747, 3.395, 9.44], [9.501, 6.823, 4.271], [3.696, 6.163, 1.906], [13.699, 7.516, 7.87], [6.446, 0.505, 2.773], [5.812, 1.442, 8.328], [7.985, 12.647, 11.81], [7.581, 6.834, 7.266], [7.386, 0.594, 10.177], [12.392, 8.314, 5.621], [2.537, 8.38, 10.296], [11.43, 0.012, 11.902], [7.993, 10.376, 6.395], [3.756, 12.751, 1.039], [5.144, 2.833, 6.317], [13.878, 6.676, 10.915], [13.308, 10.724, 10.403], [2.853, 10.201, 8.456], [10.643, 9.986, 11.913], [2.203, 9.39, 1.426], [0.633, 13.072, 13.447], [8.366, 13.836, 5.116], [13.127, 2.452, 6.559], [10.457, 12.727, 0.976], [7.496, 9.993, 9.581], [9.094, 3.626, 6.024], [1.699, 9.173, 4.942], [12.366, 4.917, 13.655], [5.516, 2.934, 2.554], [0.586, 13.999, 10.03], [0.547, 11.953, 3.051]], "Sb": [[1.896, 3.664, 4.002], [6.797, 6.771, 4.685], [6.516, 9.551, 13.218], [6.104, 5.193, 13.82], [9.893, 6.843, 0.564], [12.396, 4.752, 3.292], [10.697, 0.562, 9.28], [3.816, 0.337, 11.385]], "Se": [[7.89, 7.767, 11.821], [12.473, 7.035, 0.766], [8.388, 4.806, 8.151], [9.597, 11.476, 10.216], [3.902, 13.991, 8.395], [0.722, 8.668, 11.935], [6.073, 13.388, 4.913], [13.667, 1.062, 12.127], [6.587, 11.537, 7.793], [12.7, 3.159, 1.144], [3.372, 10.714, 13.828], [3.126, 8.475, 6.685], [0.021, 10.277, 1.492], [5.703, 7.746, 8.524], [6.027, 1.399, 12.052], [6.103, 12.747, 1.127], [12.015, 11.883, 13.01], [10.527, 8.782, 3.307], [3.556, 5.765, 4.226], [9.778, 5.043, 2.615], [2.813, 0.639, 13.945], [3.457, 1.817, 4.945], [1.439, 11.996, 11.167], [6.275, 4.519, 10.906], [11.993, 7.151, 9.641], [8.9, 0.61, 2.952], [13.995, 0.324, 6.08], [9.728, 11.806, 5.463], [12.163, 2.766, 8.673], [2.72, 12.97, 3.158], [12.993, 13.592, 2.376], [10.034, 0.742, 13.7], [3.468, 9.454, 3.384], [6.884, 9.576, 4.438], [9.017, 2.316, 10.398], [4.139, 7.546, 11.966], [3.721, 4.262, 0.436], [10.191, 5.045, 12.722], [0.564, 4.316, 6.189], [1.592, 6.331, 9.256], [1.908, 7.17, 0.725], [4.151, 4.659, 7.51], [0.196, 7.534, 4.172], [11.75, 2.447, 4.488], [9.24, 8.654, 7.474], [12.925, 12.833, 8.872], [7.382, 3.313, 0.969], [0.382, 11.184, 5.288], [6.818, 3.747, 4.793], [2.766, 2.758, 10.721], [5.782, 7.24, 1.602], [8.793, 1.279, 6.913], [0.359, 9.885, 8.297], [8.92, 10.502, 13.83], [0.081, 4.663, 12.094], [11.23, 6.081, 5.756], [5.902, 11.266, 11.287]]}}, "structure_relaxed_by_dft": {"cubic_cell_side_angstrom": 14.127, "positions_angstrom": {"Ge": [[2.011, 1.596, 8.588], [9.053, 10.934, 3.119], [14.021, 1.121, 3.619], [6.02, 6.849, 10.71], [4.936, 3.267, 9.492], [9.621, 7.102, 4.168], [3.784, 6.107, 2.26], [13.745, 7.558, 7.953], [6.23, 0.612, 2.763], [5.868, 1.268, 8.3], [8.058, 12.781, 11.883], [7.8, 7.139, 7.383], [7.328, 0.447, 10.212], [12.531, 8.463, 5.599], [2.564, 8.441, 10.341], [11.418, 0.0, 11.862], [8.113, 10.658, 6.342], [3.59, 12.804, 1.061], [5.426, 2.808, 6.172], [14.046, 6.704, 10.979], [13.337, 10.908, 10.505], [2.776, 10.324, 8.534], [10.66, 10.087, 12.107], [2.231, 9.364, 1.466], [0.533, 13.227, 13.528], [8.386, 14.123, 5.091], [13.216, 2.423, 6.483], [10.435, 13.043, 0.865], [7.661, 10.102, 9.629], [9.652, 4.061, 6.6], [1.723, 9.185, 4.998], [12.622, 4.941, 13.73], [5.844, 3.21, 2.668], [0.59, 0.001, 10.101], [0.333, 11.852, 3.062]], "Sb": [[1.877, 3.727, 4.156], [6.976, 6.804, 4.851], [6.569, 9.568, 13.341], [5.671, 5.006, 13.84], [10.124, 6.916, 0.447], [12.448, 4.8, 3.239], [10.604, 0.558, 9.024], [3.836, 0.243, 11.469]], "Se": [[7.86, 7.695, 11.981], [12.718, 7.053, 0.736], [8.738, 5.353, 8.534], [9.715, 11.572, 10.318], [3.861, 13.996, 8.539], [0.773, 8.662, 12.035], [6.066, 13.713, 4.994], [13.714, 1.044, 12.15], [6.719, 11.677, 7.89], [12.894, 3.198, 1.143], [3.319, 10.745, 13.959], [3.127, 8.573, 6.797], [14.12, 10.183, 1.44], [5.796, 7.875, 8.604], [6.076, 1.239, 12.193], [5.929, 12.793, 1.286], [11.987, 12.02, 13.165], [10.785, 9.051, 3.279], [3.511, 5.802, 4.587], [9.859, 5.197, 2.52], [2.74, 0.588, 14.022], [3.438, 1.867, 4.831], [1.377, 12.094, 11.318], [6.457, 4.521, 10.941], [12.098, 7.075, 9.759], [8.7, 0.816, 2.884], [14.12, 0.326, 6.012], [9.823, 12.14, 5.435], [12.228, 2.668, 8.619], [2.395, 13.086, 3.124], [12.593, 13.288, 2.833], [10.229, 0.967, 13.74], [3.484, 9.557, 3.442], [7.062, 9.891, 4.381], [9.017, 2.213, 10.295], [4.087, 7.431, 11.956], [3.665, 3.885, 1.23], [10.457, 5.084, 12.765], [0.523, 4.302, 6.386], [1.571, 6.412, 9.226], [2.113, 7.076, 0.829], [4.251, 4.492, 7.598], [0.222, 7.538, 4.229], [11.817, 2.481, 4.453], [9.42, 8.982, 7.435], [13.052, 12.946, 8.935], [7.338, 3.339, 0.635], [0.329, 11.115, 5.341], [7.663, 4.293, 5.04], [2.883, 2.666, 10.817], [5.952, 6.891, 1.716], [8.808, 1.409, 6.92], [0.299, 9.931, 8.436], [8.89, 10.504, 14.034], [0.222, 4.693, 12.161], [11.284, 6.192, 5.671], [6.015, 11.276, 11.367]]}}, "run_times": ["melt and quench on a learned NEP in LAMMPS, and an anneal on PET-MAD-S 1.6, 6 runs (100 atoms): 913 to 946 s each on 4 vCPUs (AMD EPYC).", "r²SCAN+rVV10 relaxation in VASP, 6 runs (100 atoms): 830 to 3,851 s each on 16 vCPUs (AMD EPYC, Intel Xeon).", "r²SCAN response to a field in VASP, 4 runs (100 atoms): 1,097 to 2,882 s each on 16 vCPUs (AMD EPYC, Intel Xeon).", "r²SCAN+rVV10 force constants in VASP, 4 runs (100 atoms): 608 to 805 s each on 16 vCPUs (AMD EPYC).", "r²SCAN+rVV10 elastic constants in VASP, 6 runs (100 atoms): 646 to 1,319 s each on 16 vCPUs (AMD EPYC, Intel Xeon).", "HSE06 levels in VASP, 4 runs (100 atoms): 105 to 230 s each on 16 vCPUs (AMD EPYC).", "r²SCAN optical spectrum in VASP, 4 runs (100 atoms): 320 to 578 s each on 16 vCPUs (AMD EPYC, Intel Xeon)."]}